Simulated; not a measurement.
{"formula": "Li2PbO3", "space_group": "C2/c", "property": "electronic permittivity and Born charges", "method": {"name": "HSE06 perturbation theory, with the ions held, on the structure from r²SCAN", "program": "dft", "known_error": "In our tests of HSE06 on 19 crystals without moments, the electronic permittivity was typically 2% from the measured one, and at worst 35% too low."}, "notes": ["The indices and the reflectance, at normal incidence, hold well below the gap and above the vibrations, and the polarisability is by Clausius and Mossotti's relation. A single permittivity is a mean over directions, and the single index and the reflectance follow from the mean electronic permittivity. The principal indices are listed lowest first, and the birefringence is their spread.", "Tensors have x along a and y in the plane of a and b, and a Born tensor is that of the atom at its site's listed position, with a row for each direction of the field. An element's sites are numbered in the structure's order.", "The structure's stability wasn't tested in HSE06.", "The values leave out spin–orbit coupling.", "The remaining notes are on the crystal's structure and ground state.", "The gap in r²SCAN is typically 20 to 30% too narrow, by our tests."], "caution": "Some of these results are doubtful; see the notes after them.", "values": {"electronic_permittivity": 4.51, "refractive_index": 2.12, "principal_refractive_indices": [2.04, 2.132, 2.194], "birefringence": 0.154, "reflectance_below_the_gap": 0.129, "electronic_polarisability_Å3_per_formula_unit": 8.24, "electronic_permittivity_tensor": [[4.16, 0, 0.02], [0, 4.55, 0], [0.02, 0, 4.81]], "born_charges_e": [{"site": "Li1", "mean": 1.15, "tensor": [[1.09, 0, 0.01], [0, 1.25, 0], [0.03, 0, 1.1]]}, {"site": "Li2", "mean": 1.17, "tensor": [[1.4, 0, -0.01], [0, 1.0, 0], [-0.09, 0, 1.1]]}, {"site": "Pb", "mean": 4.36, "tensor": [[3.54, 0, 0.05], [0, 4.62, 0], [0.2, 0, 4.92]]}, {"site": "O1", "mean": -2.4, "tensor": [[-2.05, 0.87, -0.68], [0.6, -2.7, 0.95], [-0.5, 0.85, -2.45]]}, {"site": "O2", "mean": -2.14, "tensor": [[-1.99, -0.01, 0.31], [-0.11, -2.08, 0.52], [0.18, 0.43, -2.33]]}]}, "structure": {"cell": {"a": 5.398, "b": 9.28, "c": 5.464, "beta": 110.57}, "sites": [["Li", "4e", 0, 0.2425, 0.25], ["Li", "4e", 0, 0.9194, 0.25], ["Pb", "4e", 0, 0.5895, 0.25], ["O", "4c", 0.25, 0.25, 0], ["O", "8f", 0.2427, 0.4205, 0.5098]], "relaxed_in": "r²SCAN", "starting_structure": "a calculated one from the Materials Project"}, "ground_state": {"method": "r²SCAN", "program": "dft", "energy_above_hull_meV_per_atom": 0, "magnetic_order": "none"}, "notes_on_the_results": {"notes": ["Those differ slightly, which adds to the error of any difference between the runs, and can by itself fail a check.", "The field's k-mesh was a little too coarse. So HSE06's response is corrected by two thirds of the change that r²SCAN shows from that mesh to a converged one, since HSE06's electronic permittivity changed by about that share in our tests. Uncorrected, the mean electronic permittivity is 4.43.", "The remaining notes are on the crystal's structure and ground state.", "Learned potentials relaxed some other structures of this formula and put them higher, and DFT didn't calculate them, so one may still be lower."]}, "run_times": {"this_property": ["HSE06 single point (12 atoms, 32 k-points): 7 s on 16 vCPUs (AMD EPYC).", "HSE06 DFPT permittivity and Born charges with their ground state (12 atoms, 32 k-points): 3.7 min on 16 vCPUs (AMD EPYC).", "r²SCAN DFPT permittivity and Born charges with their ground state (12 atoms, 32 k-points): 60 s on 4 vCPUs (AMD EPYC).", "r²SCAN DFPT permittivity and Born charges with their ground state (12 atoms, 5×5×5 k-mesh, further k-points of its own for the field's response): 29 s on 16 vCPUs (AMD EPYC).", "Together these used 73 vCPU-minutes."]}}